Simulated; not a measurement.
{"material": "amorphous Hf₆₀La₂₆Ti₁₄ oxide", "family": "amorphous high-κ oxides", "design": {"base": "Hf", "second": "Ti", "second_percent": 14, "third": "La", "third_percent": 26, "fourth": null, "fourth_percent": 0, "nitrogen": 0}, "nominal_atomic_percent": {"Hf": 20.91, "La": 9.06, "O": 65.16, "Ti": 4.88}, "method": "One cell of this glass, which learned potentials quenched from the melt and DFT then relaxed. One cell's values scatter about the glass's. Springs kept the hot anions from pairing. So fast a quench leaves more disorder than a real glass has, and the composition may really crystallise or unmix. VASP then calculated the cells in r²SCAN+rVV10 at one k-point, without spin. A cell counts as relaxed if no force is over 0.15 eV/Å. A learned potential proposes how the ions follow a strain or a field, and directions in which it slides are pinned. That can leave one cell's modulus a fifth too high. The moduli are Voigt's averages, an upper bound. Neighbours are counted within 1.32 times the cation's usual distance to its three nearest anions, and their means are over the cations. The mean bond length averages each kind of bond's median. The formation energy is from the elements' crystals and molecules, whose runs had their own cutoff and k-meshes, with no correction. The electrons' responses are plain r²SCAN's. The spectrum is of independent electrons on a finer mesh, with the empty bands raised by HSE06's shift. Tauc's line is fitted where α is 30,000 to 200,000 per cm, and no gap is given where it ends well below the cells' lowest transitions. The index is at 633 nm, from ε∞ in a finite field, with that spectrum's dispersion.", "check_against_measurements": {"summary": "Against measurements on dense films and bulk glasses of oxides and oxynitrides, this method's mean error, and its root-mean-square error in a change, were: density 1% low and 5% (45 cases); Young's modulus 18% low and 21% (29 cases); index 1% high and 3% (34 cases); dielectric constant κ 3% low and 37% (76 cases); Tauc gap 13% low and 23% (31 cases, and 1 with no value). Over amorphous materials of all sorts, they were 1% high and 2% for 50 bond lengths, and 1% high and 13% for 53 coordination numbers. No formation energy or thermal conductivity was compared.", "properties": {"density": {"bar": "met", "least_change_taken_as_resolved": "12%"}, "Young's modulus": {"bar": "missed, with an error in a change of 21% (23% among films), against a bar of 11% and 64% for predicting no change", "least_change_taken_as_resolved": "26%"}, "refractive index": {"bar": "missed, with an error in a change of 4.1% among films, against a bar of 3.5% and 19% for predicting no change", "least_change_taken_as_resolved": "7%"}, "dielectric constant κ": {"bar": "missed, with an error in a change of 37% (45% among films), against a bar of 15% and 90% for predicting no change", "least_change_taken_as_resolved": "57%"}, "Tauc gap": {"bar": "missed, with an error in a change of 23%, against a bar of 9% and 39% for predicting no change", "least_change_taken_as_resolved": "26%"}, "mean bond length": {"bar": "missed, with an error in a change of 2.7% among films, against a bar of 2% and 22% for predicting no change", "least_change_taken_as_resolved": "4%"}, "mean coordination number": {"bar": "missed, with an error in a change of 13% (15% among films), against a bar of 10% and 69% for predicting no change", "least_change_taken_as_resolved": "17%"}}}, "atoms_in_the_cell": {"Hf": 21, "La": 10, "O": 67, "Ti": 5}, "density_g_per_cm3": 7.958, "youngs_modulus_gpa": 140.191, "mean_coordination": 6.611, "mean_bond_length_angstrom": 2.224, "formation_energy_ev_per_atom": -3.72, "static_dielectric_constant": 22.274, "refractive_index": 2.123, "tauc_gap_ev": 4.466, "bulk_modulus_gpa": 122.943, "shear_modulus_gpa": 53.51, "electronic_dielectric_constant": 4.364, "hse06_gap_between_levels_at_gamma_ev": 4.407, "failures": [], "structure_from_the_learned_potential": {"cubic_cell_side_angstrom": 11.071, "positions_angstrom": {"Hf": [[10.869, 2.589, 10.318], [4.919, 2.085, 6.662], [10.842, 0.966, 2.623], [5.838, 9.947, 7.411], [9.104, 4.573, 7.505], [6.321, 0.288, 1.638], [0.996, 7.772, 8.496], [10.922, 1.622, 6.943], [8.558, 6.021, 4.184], [8.607, 9.211, 1.98], [3.687, 7.168, 6.66], [2.194, 10.818, 8.526], [2.51, 2.538, 3.779], [5.093, 3.262, 1.279], [7.889, 1.639, 8.286], [6.311, 6.264, 1.655], [8.689, 7.83, 7.75], [8.405, 3.598, 1.739], [3.594, 6.182, 3.425], [4.284, 1.759, 9.706], [0.153, 4.241, 4.378]], "La": [[9.22, 6.457, 10.856], [7.928, 1.872, 4.594], [9.665, 9.907, 5.382], [3.91, 8.176, 0.03], [10.04, 10.518, 10.019], [5.987, 8.647, 4.318], [2.716, 10.297, 5.04], [1.909, 4.341, 7.895], [5.821, 4.922, 9.186], [0.678, 8.065, 2.378]], "O": [[7.684, 9.245, 6.69], [8.402, 8.053, 3.606], [3.251, 7.868, 4.584], [9.079, 1.772, 2.368], [10.685, 5.073, 6.153], [9.225, 4.015, 3.736], [4.484, 10.946, 2.503], [3.504, 1.627, 5.24], [6.555, 6.14, 4.013], [1.369, 3.966, 10.436], [7.324, 10.513, 3.246], [7.418, 7.879, 0.867], [10.621, 8.583, 7.276], [7.07, 10.819, 9.03], [9.671, 3.867, 0.285], [10.769, 3.378, 8.304], [2.377, 9.551, 1.475], [5.458, 7.977, 6.616], [5.894, 2.191, 8.648], [10.406, 6.462, 8.717], [4.212, 0.15, 8.091], [5.499, 1.491, 0.243], [4.922, 10.249, 5.589], [6.784, 4.366, 0.623], [1.046, 2.927, 5.715], [2.185, 4.636, 3.87], [10.271, 10.089, 2.879], [0.09, 6.056, 0.987], [7.835, 6.142, 8.296], [10.274, 0.986, 4.848], [10.848, 6.267, 3.929], [9.513, 0.262, 7.523], [4.848, 4.876, 2.484], [3.298, 2.537, 8.024], [1.914, 6.775, 10.049], [0.171, 1.08, 0.632], [5.813, 3.007, 4.831], [3.433, 2.337, 2.038], [4.223, 3.614, 10.547], [7.795, 4.883, 5.833], [2.561, 6.472, 1.645], [0.717, 1.141, 8.937], [2.688, 8.841, 7.626], [5.624, 8.704, 9.154], [0.596, 2.793, 3.027], [7.958, 3.642, 8.807], [3.011, 0.378, 10.589], [4.271, 5.639, 5.314], [5.287, 6.418, 11.011], [3.758, 5.893, 8.156], [4.913, 7.558, 2.431], [1.081, 9.476, 9.569], [5.41, 4.066, 7.01], [6.666, 2.325, 2.333], [9.221, 7.155, 5.832], [8.561, 8.609, 9.589], [1.865, 0.553, 3.133], [5.544, 9.831, 0.445], [0.537, 8.587, 4.802], [6.658, 0.93, 6.579], [8.334, 5.684, 2.091], [7.98, 10.583, 0.583], [1.32, 0.088, 6.715], [8.977, 2.622, 6.655], [9.16, 1.545, 9.883], [10.096, 8.5, 0.798], [1.533, 6.652, 6.795]], "Ti": [[2.988, 0.171, 1.533], [6.865, 9.44, 10.257], [1.603, 5.556, 0.29], [0.028, 7.053, 5.699], [5.942, 4.705, 5.394]]}}, "structure_relaxed_by_dft": {"cubic_cell_side_angstrom": 11.04, "positions_angstrom": {"Hf": [[10.846, 2.565, 10.29], [4.897, 2.062, 6.643], [10.808, 0.966, 2.623], [5.832, 9.926, 7.403], [9.102, 4.579, 7.495], [6.32, 0.307, 1.646], [0.998, 7.745, 8.467], [10.906, 1.625, 6.91], [8.521, 6.003, 4.163], [8.587, 9.192, 1.978], [3.683, 7.141, 6.637], [2.183, 10.779, 8.505], [2.496, 2.534, 3.79], [5.07, 3.256, 1.279], [7.874, 1.63, 8.256], [6.282, 6.259, 1.637], [8.64, 7.804, 7.718], [8.381, 3.586, 1.717], [3.592, 6.178, 3.414], [4.266, 1.758, 9.68], [0.153, 4.231, 4.331]], "La": [[9.189, 6.427, 10.822], [7.899, 1.888, 4.582], [9.65, 9.873, 5.376], [3.866, 8.172, 0.02], [9.999, 10.473, 9.98], [5.972, 8.643, 4.307], [2.708, 10.259, 5.022], [1.905, 4.358, 7.92], [5.823, 4.888, 9.171], [0.679, 8.048, 2.369]], "O": [[7.661, 9.224, 6.642], [8.363, 8.034, 3.605], [3.27, 7.861, 4.583], [9.041, 1.763, 2.35], [10.66, 5.048, 6.119], [9.19, 4.003, 3.703], [4.482, 10.935, 2.523], [3.488, 1.612, 5.236], [6.517, 6.122, 3.993], [1.37, 3.931, 10.419], [7.322, 10.495, 3.252], [7.395, 7.873, 0.845], [10.574, 8.548, 7.286], [7.068, 10.776, 9.006], [9.644, 3.866, 0.265], [10.753, 3.362, 8.281], [2.378, 9.531, 1.509], [5.451, 7.961, 6.616], [5.883, 2.176, 8.64], [10.357, 6.388, 8.647], [4.203, 0.166, 8.057], [5.476, 1.484, 0.247], [4.914, 10.234, 5.592], [6.759, 4.364, 0.608], [1.057, 2.905, 5.66], [2.176, 4.638, 3.839], [10.254, 10.048, 2.868], [0.102, 6.022, 0.989], [7.794, 6.119, 8.282], [10.239, 0.995, 4.814], [10.802, 6.251, 3.905], [9.491, 0.264, 7.498], [4.82, 4.876, 2.46], [3.291, 2.549, 7.996], [1.889, 6.702, 9.994], [0.172, 1.054, 0.628], [5.756, 2.998, 4.802], [3.412, 2.336, 2.032], [4.192, 3.611, 10.529], [7.776, 4.863, 5.806], [2.552, 6.488, 1.643], [0.718, 1.132, 8.911], [2.685, 8.808, 7.625], [5.577, 8.706, 9.141], [0.594, 2.797, 2.98], [7.952, 3.626, 8.782], [3.013, 0.348, 10.554], [4.241, 5.604, 5.31], [5.259, 6.423, 10.968], [3.772, 5.871, 8.135], [4.899, 7.555, 2.419], [1.087, 9.43, 9.563], [5.415, 4.033, 6.995], [6.641, 2.332, 2.33], [9.194, 7.125, 5.817], [8.534, 8.571, 9.555], [1.854, 0.562, 3.144], [5.525, 9.805, 0.469], [0.556, 8.552, 4.796], [6.65, 0.934, 6.561], [8.301, 5.68, 2.072], [7.955, 10.561, 0.587], [1.295, 0.061, 6.689], [8.973, 2.622, 6.636], [9.133, 1.541, 9.859], [10.066, 8.477, 0.782], [1.54, 6.632, 6.769]], "Ti": [[2.991, 0.187, 1.542], [6.836, 9.396, 10.252], [1.616, 5.514, 0.307], [0.024, 7.016, 5.674], [5.919, 4.686, 5.384]]}}, "run_times": ["melt and quench on the learned potential PET-MAD-S 1.6 (with VASP's single points, to correct its pressure), 6 runs (98 to 103 atoms): 4,089 to 4,927 s each on 4 vCPUs (Intel Xeon).", "r²SCAN+rVV10 relaxation in VASP, 6 runs (98 to 103 atoms): 682 to 13,172 s each on 16 vCPUs (AMD EPYC, Intel Xeon).", "r²SCAN response to a field in VASP, 4 runs (98 to 103 atoms): 2,029 to 3,817 s each on 16 vCPUs (AMD EPYC, Intel Xeon).", "r²SCAN+rVV10 force constants in VASP, 4 runs (98 to 103 atoms): 1,199 to 1,905 s each on 16 vCPUs (AMD EPYC, Intel Xeon).", "r²SCAN+rVV10 elastic constants in VASP, 6 runs (98 to 103 atoms): 1,280 to 4,667 s each on 16 vCPUs (AMD EPYC, Intel Xeon).", "HSE06 levels in VASP, 4 runs (98 to 103 atoms): 344 to 470 s each on 16 vCPUs (AMD EPYC, Intel Xeon).", "r²SCAN optical spectrum in VASP, 4 runs (98 to 103 atoms): 950 to 1,236 s each on 16 vCPUs (AMD EPYC)."]}